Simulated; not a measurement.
{"material": "amorphous Zr₀.₉Hf₀.₁O₂ on Si", "family": "amorphous insulators on silicon, germanium and other cubic channels", "design": {"channel": "Si", "host": "Zr", "guest": "Hf", "share": 0.1, "nitrogen": 0}, "what": "one periodic stack of amorphous Zr₀.₉Hf₀.₁O₂ and Si(001), with two interfaces", "formula": "Hf4Zr33O90Si88", "method": "A stack is periodic, with two abrupt interfaces on Si(001), and has no native oxide, interlayer, hydrogen or fixed charge. The insulator has just enough extra anions to take the electrons of the faces' cut bonds. The insulator was melted and quenched between the faces by the learned potential PET-MAD, with every mass set to 25 u, under restraints that keep the channel whole, its back bonds free of anions, the anions apart and the film unpolarised. Then r²SCAN relaxed it for up to about eight steps at one k-point, with the channel's inner planes held, and lined up the two sides by the potentials at their atoms. The insulator's edges are medians over 6 cells of the glass alone, which PET-MAD quenched and r²SCAN relaxed. They are from PBE0 with 1/ε∞ of exact exchange, in one snapshot of PET-MAD's zero-point and 300 K vibrations. The channel's edges are HSE06's at r²SCAN's lattice, with the valence edge raised as spin–orbit coupling raises r²SCAN's. The code is our DFT code, but for the channel's lattice and spin–orbit shift and the glass's ε∞, which are VASP's.", "check_against_measurements": {"summary": "This method failed its check, against internal photoemission from one group on 12 channels and photoemission from seven groups on silicon. Between channels, a change in the insulator's conduction edge over the channel's valence edge was 0.68 eV off (root mean square), where 0.5 was allowed and predicting no change gives 0.70. A change of insulator was 0.69 eV off for electrons, against 0.64, and 0.87 for holes, against 0.92. Without silica, both were about twice as far off as predicting no change. Against internal photoemission, the conduction edges of insulators other than silica lay 0.5 eV too low on silicon, on average, and 0.5 eV too high on germanium. Barriers for holes were 0.7 eV too high on average, and Al₂O₃'s and HfO₂'s on silicon 0.9 to 2.3 eV too high. Nine of the alloy channels weren't compared, SiGe among them. The channel's gap, which the barrier for electrons subtracts, is unchecked, as are the density, the permittivity and the bonds.", "properties": {}}, "caveats": ["The potential feels no long-range field, and it sets where the ions near the interface end up, and so the interface's dipole. Melting eight pairs again in r²SCAN moved their mean barriers by up to 0.7 eV, and the standard errors leave that out.", "A stack has a gap if r²SCAN gives it over 0.3 eV at its one k-point. The others are averaged in, and the mean is unsound if they are the majority.", "By our own rule, a cell is partly crystallised if its cations' strongest Bragg peak is over half a perfect crystal's. Glassy ones have 0.15 to 0.4 of it, and some lie between.", "The hybrid's gaps of these glasses can miss those of real films by about 2 eV either way. Silica's is 9.9 eV against a measured 8.9 (Afanas'ev and Stesmans, 2000)."], "why_null": "On silicon, melts by this potential put the conduction edges of Al₂O₃, AlN and ZrO₂ 0.9 to 1.7 eV below those from internal photoemission, so such melts' barriers are left null where the cations are mostly Al or mostly Zr.", "against_photoemission": "This very pair wasn't compared. In the check's ZrO₂ on Si, the insulator's conduction edge over the channel's valence edge is 0.57 eV below the median of 3 series of measurements (whose values span 1.0 eV), and the barrier for holes is 0.30 eV above the median of 3 series of measurements (whose values span 0.6 eV). This design may miss by another amount.", "this_stack": {"electron_barrier_ev": null, "hole_barrier_ev": null, "r2scan_gap_at_one_k_point_ev": 1.066}, "mean_of_all_stacks": {"electron_barrier_ev": null, "hole_barrier_ev": null, "percent_with_a_gap": 100.0}, "partly_crystallised": false, "strongest_bragg_peak_of_the_cations": 0.27, "mean_atom_of_the_channel_faces": {"bonds_to_insulator_anions": 2.0, "bonds_to_insulator_cations": 0.0, "bonds_along_the_face": 0.0, "share_with_under_four_bonds": 0.0}, "largest_force_left_ev_angstrom": 0.116, "quench_ps": 13.8, "structure_from_learned_potential": {"lattice_angstrom": [[10.88, 0.0, 0.0], [0.0, 10.88, 0.0], [0.0, 0.0, 30.279]], "sites_fractional": [["Si", 0.0178, 0.0173, 0.4495], ["Si", 0.2302, 0.2182, 0.4486], ["Si", 0.0237, 0.5224, 0.4463], ["Si", 0.2447, 0.7157, 0.4573], ["Si", 0.5109, 0.0204, 0.4565], ["Si", 0.7305, 0.2149, 0.451], ["Si", 0.5238, 0.5238, 0.4478], ["Si", 0.7372, 0.7234, 0.4544], ["Si", 0.1285, 0.3711, 0.4053], ["Si", 0.3766, 0.118, 0.4049], ["Si", 0.1345, 0.8691, 0.4106], ["Si", 0.3788, 0.6256, 0.4038], ["Si", 0.6287, 0.3696, 0.4078], ["Si", 0.8741, 0.1182, 0.4035], ["Si", 0.6241, 0.8734, 0.4114], ["Si", 0.8766, 0.6275, 0.4044], ["Si", 0.9978, 0.2505, 0.36], ["Si", 0.2502, 0.9942, 0.3608], ["Si", 0.0039, 0.754, 0.3612], ["Si", 0.2516, 0.4983, 0.3598], ["Si", 0.4995, 0.2505, 0.361], ["Si", 0.7459, 0.9935, 0.3608], ["Si", 0.5018, 0.7554, 0.3609], ["Si", 0.751, 0.4973, 0.3608], ["Si", 0.125, 0.125, 0.3144], ["Si", 0.375, 0.375, 0.3144], ["Si", 0.125, 0.625, 0.3144], ["Si", 0.375, 0.875, 0.3144], ["Si", 0.625, 0.125, 0.3144], ["Si", 0.875, 0.375, 0.3144], ["Si", 0.625, 0.625, 0.3144], ["Si", 0.875, 0.875, 0.3144], ["Si", 0.0, 0.0, 0.2695], ["Si", 0.25, 0.25, 0.2695], ["Si", 0.0, 0.5, 0.2695], ["Si", 0.25, 0.75, 0.2695], ["Si", 0.5, 0.0, 0.2695], ["Si", 0.75, 0.25, 0.2695], ["Si", 0.5, 0.5, 0.2695], ["Si", 0.75, 0.75, 0.2695], ["Si", 0.125, 0.375, 0.2246], ["Si", 0.375, 0.125, 0.2246], ["Si", 0.125, 0.875, 0.2246], ["Si", 0.375, 0.625, 0.2246], ["Si", 0.625, 0.375, 0.2246], ["Si", 0.875, 0.125, 0.2246], ["Si", 0.625, 0.875, 0.2246], ["Si", 0.875, 0.625, 0.2246], ["Si", 0.0, 0.25, 0.1797], ["Si", 0.25, 0.0, 0.1797], ["Si", 0.0, 0.75, 0.1797], ["Si", 0.25, 0.5, 0.1797], ["Si", 0.5, 0.25, 0.1797], ["Si", 0.75, 0.0, 0.1797], ["Si", 0.5, 0.75, 0.1797], ["Si", 0.75, 0.5, 0.1797], ["Si", 0.125, 0.125, 0.1347], ["Si", 0.375, 0.375, 0.1347], ["Si", 0.125, 0.625, 0.1347], ["Si", 0.375, 0.875, 0.1347], ["Si", 0.625, 0.125, 0.1347], ["Si", 0.875, 0.375, 0.1347], ["Si", 0.625, 0.625, 0.1347], ["Si", 0.875, 0.875, 0.1347], ["Si", 0.9999, 0.002, 0.0905], ["Si", 0.2507, 0.2448, 0.0886], ["Si", 0.9996, 0.4995, 0.0887], ["Si", 0.2485, 0.7489, 0.0911], ["Si", 0.5003, 0.9998, 0.0877], ["Si", 0.7519, 0.2449, 0.0909], ["Si", 0.5011, 0.502, 0.0906], ["Si", 0.7474, 0.7474, 0.0886], ["Si", 0.1187, 0.3646, 0.0446], ["Si", 0.3728, 0.1202, 0.0407], ["Si", 0.1215, 0.8723, 0.0477], ["Si", 0.3723, 0.6251, 0.0465], ["Si", 0.6257, 0.3702, 0.0488], ["Si", 0.8728, 0.1198, 0.0445], ["Si", 0.6193, 0.8675, 0.0423], ["Si", 0.8715, 0.6218, 0.0429], ["Si", 0.9717, 0.263, 0.9978], ["Si", 0.2543, 0.9745, 0.9994], ["Si", 0.9838, 0.7667, 0.0015], ["Si", 0.2688, 0.4733, 0.0063], ["Si", 0.4846, 0.2732, 0.0012], ["Si", 0.7715, 0.9698, 0.0015], ["Si", 0.4648, 0.768, 0.9979], ["Si", 0.7631, 0.471, 0.0018], ["Zr", 0.6561, 0.4259, 0.6933], ["Zr", 0.0617, 0.0486, 0.9055], ["O", 0.4546, 0.2741, 0.7313], ["O", 0.2557, 0.9083, 0.6211], ["O", 0.7166, 0.2553, 0.7136], ["O", 0.0063, 0.6214, 0.5905], ["O", 0.548, 0.5979, 0.5739], ["O", 0.9725, 0.6868, 0.6738], ["O", 0.9365, 0.8104, 0.7503], ["O", 0.4437, 0.9815, 0.5031], ["Zr", 0.6832, 0.0678, 0.7261], ["Zr", 0.7766, 0.94, 0.8957], ["O", 0.616, 0.5461, 0.7413], ["Zr", 0.2841, 0.906, 0.8032], ["O", 0.2501, 0.3109, 0.7923], ["O", 0.7775, 0.3258, 0.8876], ["Zr", 0.9693, 0.323, 0.886], ["O", 0.1417, 0.9942, 0.8478], ["O", 0.8048, 0.2521, 0.4957], ["O", 0.4385, 0.4365, 0.7978], ["O", 0.2778, 0.6434, 0.6059], ["Hf", 0.7303, 0.1927, 0.8379], ["O", 0.0338, 0.4899, 0.8898], ["O", 0.0464, 0.245, 0.7318], ["O", 0.065, 0.2793, 0.5588], ["O", 0.6927, 0.7252, 0.6865], ["O", 0.9173, 0.0678, 0.5783], ["Zr", 0.5901, 0.4041, 0.5945], ["O", 0.5722, 0.7021, 0.8045], ["O", 0.4545, 0.1056, 0.5958], ["O", 0.1292, 0.6196, 0.4647], ["Zr", 0.0332, 0.4702, 0.5516], ["O", 0.3096, 0.0908, 0.7991], ["O", 0.0549, 0.4337, 0.6418], ["O", 0.7845, 0.7898, 0.6111], ["O", 0.0522, 0.7195, 0.9571], ["O", 0.3818, 0.6141, 0.7356], ["Zr", 0.4095, 0.1985, 0.6718], ["O", 0.8504, 0.4472, 0.7042], ["O", 0.7067, 0.9891, 0.6586], ["O", 0.6488, 0.0458, 0.8632], ["Zr", 0.6352, 0.0468, 0.6012], ["O", 0.7952, 0.7614, 0.5019], ["O", 0.801, 0.149, 0.779], ["O", 0.9643, 0.4717, 0.4922], ["O", 0.0417, 0.8632, 0.575], ["Zr", 0.3758, 0.9641, 0.565], ["O", 0.119, 0.1232, 0.4631], ["O", 0.4579, 0.7655, 0.6717], ["Zr", 0.2627, 0.2776, 0.5576], ["O", 0.7443, 0.3913, 0.797], ["O", 0.7277, 0.0177, 0.9538], ["O", 0.423, 0.386, 0.5725], ["Zr", 0.1327, 0.2996, 0.6716], ["O", 0.8848, 0.111, 0.875], ["O", 0.2262, 0.0819, 0.56], ["O", 0.2966, 0.259, 0.4941], ["O", 0.1244, 0.214, 0.8765], ["Zr", 0.9778, 0.8971, 0.8148], ["Zr", 0.3309, 0.9152, 0.6907], ["Hf", 0.2836, 0.4695, 0.7587], ["O", 0.6326, 0.6184, 0.4642], ["O", 0.0364, 0.1506, 0.6516], ["Hf", 0.607, 0.9044, 0.8165], ["O", 0.6891, 0.4954, 0.9562], ["O", 0.972, 0.3005, 0.8178], ["O", 0.6903, 0.2353, 0.5836], ["Zr", 0.0871, 0.0328, 0.6016], ["O", 0.1311, 0.7841, 0.8041], ["O", 0.4053, 0.8586, 0.7526], ["Zr", 0.8383, 0.8465, 0.6788], ["O", 0.6405, 0.8161, 0.8823], ["O", 0.5549, 0.307, 0.6499], ["O", 0.0022, 0.2147, 0.9476], ["O", 0.8642, 0.0128, 0.7131], ["O", 0.7133, 0.9877, 0.5484], ["O", 0.125, 0.5555, 0.76], ["Zr", 0.146, 0.6185, 0.9142], ["Zr", 0.4387, 0.2315, 0.7946], ["O", 0.8721, 0.4104, 0.5811], ["O", 0.3762, 0.375, 0.9948], ["Zr", 0.0502, 0.0434, 0.7113], ["Zr", 0.3736, 0.5724, 0.5444], ["Zr", 0.6072, 0.7203, 0.6229], ["O", 0.5129, 0.535, 0.6554], ["O", 0.4981, 0.7115, 0.9502], ["Zr", 0.864, 0.8861, 0.5438], ["O", 0.0277, 0.9114, 0.6591], ["O", 0.1812, 0.9091, 0.7346], ["Zr", 0.1154, 0.7495, 0.6224], ["O", 0.2173, 0.4646, 0.5463], ["O", 0.2223, 0.5195, 0.9586], ["O", 0.9615, 0.8892, 0.8888], ["O", 0.308, 0.7234, 0.5075], ["O", 0.5714, 0.0924, 0.7861], ["O", 0.2689, 0.2604, 0.628], ["O", 0.7191, 0.5054, 0.6345], ["Zr", 0.1292, 0.1809, 0.8106], ["O", 0.2488, 0.1013, 0.6931], ["O", 0.5441, 0.2638, 0.9519], ["O", 0.8795, 0.869, 0.9861], ["Zr", 0.5996, 0.5076, 0.8077], ["Zr", 0.6153, 0.3853, 0.91], ["O", 0.2954, 0.6797, 0.8843], ["Zr", 0.8705, 0.3116, 0.7554], ["Zr", 0.4803, 0.7134, 0.8849], ["O", 0.178, 0.0116, 0.9551], ["Zr", 0.3455, 0.5932, 0.6671], ["O", 0.5259, 0.8733, 0.5941], ["O", 0.7958, 0.8929, 0.8243], ["O", 0.5576, 0.5392, 0.8756], ["Zr", 0.902, 0.5325, 0.6427], ["O", 0.564, 0.2891, 0.8475], ["O", 0.028, 0.0469, 0.7795], ["Hf", 0.5485, 0.7278, 0.7338], ["O", 0.9514, 0.9674, 0.4936], ["O", 0.8743, 0.3753, 0.9879], ["O", 0.2128, 0.7312, 0.683], ["O", 0.6184, 0.1234, 0.467], ["Zr", 0.8646, 0.2355, 0.556], ["O", 0.427, 0.8705, 0.8435], ["O", 0.4476, 0.4923, 0.4922], ["O", 0.4856, 0.0387, 0.6882], ["Zr", 0.0925, 0.725, 0.7374], ["O", 0.6508, 0.8873, 0.7495], ["O", 0.3605, 0.8733, 0.9871], ["O", 0.2736, 0.4245, 0.6946]]}, "structure_after_r2scan": {"lattice_angstrom": [[10.88, 0.0, 0.0], [0.0, 10.88, 0.0], [0.0, 0.0, 30.279]], "sites_fractional": [["Si", 0.018, 0.0221, 0.4456], ["Si", 0.2277, 0.2231, 0.446], ["Si", 0.0248, 0.5237, 0.4461], ["Si", 0.245, 0.7197, 0.4545], ["Si", 0.5112, 0.0225, 0.4552], ["Si", 0.7293, 0.2173, 0.4477], ["Si", 0.5232, 0.529, 0.4457], ["Si", 0.7392, 0.7242, 0.4515], ["Si", 0.1269, 0.3743, 0.4042], ["Si", 0.3762, 0.1202, 0.4046], ["Si", 0.135, 0.8715, 0.4095], ["Si", 0.3788, 0.6288, 0.4021], ["Si", 0.6265, 0.372, 0.4071], ["Si", 0.873, 0.1213, 0.4012], ["Si", 0.6243, 0.8751, 0.4112], ["Si", 0.8776, 0.6263, 0.4035], ["Si", 0.9987, 0.2522, 0.3588], ["Si", 0.251, 0.9959, 0.3601], ["Si", 0.0046, 0.754, 0.3606], ["Si", 0.2519, 0.4996, 0.359], ["Si", 0.4995, 0.2508, 0.3603], ["Si", 0.7454, 0.9938, 0.3599], ["Si", 0.5035, 0.7571, 0.36], ["Si", 0.7508, 0.4975, 0.3601], ["Si", 0.125, 0.125, 0.3144], ["Si", 0.375, 0.375, 0.3144], ["Si", 0.125, 0.625, 0.3144], ["Si", 0.375, 0.875, 0.3144], ["Si", 0.625, 0.125, 0.3144], ["Si", 0.875, 0.375, 0.3144], ["Si", 0.625, 0.625, 0.3144], ["Si", 0.875, 0.875, 0.3144], ["Si", 0.0, 0.0, 0.2695], ["Si", 0.25, 0.25, 0.2695], ["Si", 0.0, 0.5, 0.2695], ["Si", 0.25, 0.75, 0.2695], ["Si", 0.5, 0.0, 0.2695], ["Si", 0.75, 0.25, 0.2695], ["Si", 0.5, 0.5, 0.2695], ["Si", 0.75, 0.75, 0.2695], ["Si", 0.125, 0.375, 0.2246], ["Si", 0.375, 0.125, 0.2246], ["Si", 0.125, 0.875, 0.2246], ["Si", 0.375, 0.625, 0.2246], ["Si", 0.625, 0.375, 0.2246], ["Si", 0.875, 0.125, 0.2246], ["Si", 0.625, 0.875, 0.2246], ["Si", 0.875, 0.625, 0.2246], ["Si", 0.0, 0.25, 0.1797], ["Si", 0.25, 0.0, 0.1797], ["Si", 0.0, 0.75, 0.1797], ["Si", 0.25, 0.5, 0.1797], ["Si", 0.5, 0.25, 0.1797], ["Si", 0.75, 0.0, 0.1797], ["Si", 0.5, 0.75, 0.1797], ["Si", 0.75, 0.5, 0.1797], ["Si", 0.125, 0.125, 0.1347], ["Si", 0.375, 0.375, 0.1347], ["Si", 0.125, 0.625, 0.1347], ["Si", 0.375, 0.875, 0.1347], ["Si", 0.625, 0.125, 0.1347], ["Si", 0.875, 0.375, 0.1347], ["Si", 0.625, 0.625, 0.1347], ["Si", 0.875, 0.875, 0.1347], ["Si", 0.9994, 0.0036, 0.0902], ["Si", 0.2501, 0.2473, 0.088], ["Si", 0.9991, 0.5014, 0.0885], ["Si", 0.2484, 0.7503, 0.0904], ["Si", 0.4991, 0.0021, 0.0874], ["Si", 0.75, 0.2476, 0.0907], ["Si", 0.4999, 0.5039, 0.0902], ["Si", 0.7465, 0.7497, 0.0884], ["Si", 0.121, 0.3711, 0.0433], ["Si", 0.3747, 0.1258, 0.0394], ["Si", 0.123, 0.8768, 0.0467], ["Si", 0.3744, 0.6294, 0.0449], ["Si", 0.6254, 0.374, 0.048], ["Si", 0.8735, 0.1255, 0.0441], ["Si", 0.6195, 0.872, 0.0415], ["Si", 0.8736, 0.6274, 0.0424], ["Si", 0.9707, 0.2724, 0.9981], ["Si", 0.2562, 0.9804, 0.9987], ["Si", 0.9837, 0.7748, 0.0005], ["Si", 0.2711, 0.4794, 0.0042], ["Si", 0.4856, 0.2802, 0.9994], ["Si", 0.7717, 0.9771, 0.0015], ["Si", 0.4655, 0.7748, 0.9963], ["Si", 0.7636, 0.4779, 0.0024], ["Zr", 0.6427, 0.4451, 0.6915], ["Zr", 0.0625, 0.0681, 0.9068], ["O", 0.4422, 0.2988, 0.727], ["O", 0.2502, 0.9206, 0.6187], ["O", 0.7068, 0.2711, 0.7087], ["O", 0.0009, 0.6379, 0.5886], ["O", 0.5372, 0.6037, 0.5751], ["O", 0.9744, 0.6996, 0.6751], ["O", 0.9311, 0.8327, 0.7476], ["O", 0.4434, 0.9876, 0.5024], ["Zr", 0.6714, 0.0828, 0.7229], ["Zr", 0.7698, 0.97, 0.8937], ["O", 0.6037, 0.5572, 0.7429], ["Zr", 0.2795, 0.929, 0.803], ["O", 0.2383, 0.3286, 0.7888], ["O", 0.7779, 0.3562, 0.887], ["Zr", 0.9686, 0.3441, 0.8872], ["O", 0.1346, 0.0183, 0.8463], ["O", 0.8043, 0.2579, 0.4922], ["O", 0.4269, 0.4529, 0.7973], ["O", 0.2696, 0.6563, 0.6062], ["Hf", 0.7428, 0.2272, 0.8356], ["O", 0.0385, 0.508, 0.8868], ["O", 0.0353, 0.2667, 0.7266], ["O", 0.0584, 0.2869, 0.5599], ["O", 0.6885, 0.7304, 0.69], ["O", 0.9153, 0.0745, 0.5742], ["Zr", 0.6025, 0.4026, 0.5871], ["O", 0.5639, 0.7179, 0.8049], ["O", 0.4528, 0.1114, 0.5951], ["O", 0.1301, 0.6236, 0.4617], ["Zr", 0.0277, 0.4772, 0.5547], ["O", 0.3019, 0.1131, 0.7979], ["O", 0.0261, 0.4467, 0.6351], ["O", 0.7887, 0.7573, 0.6163], ["O", 0.0504, 0.7323, 0.9548], ["O", 0.3691, 0.6365, 0.7371], ["Zr", 0.4073, 0.2158, 0.6676], ["O", 0.8344, 0.4683, 0.7006], ["O", 0.7054, 0.9796, 0.6553], ["O", 0.6514, 0.0771, 0.8569], ["Zr", 0.6335, 0.0436, 0.5994], ["O", 0.8042, 0.7607, 0.4984], ["O", 0.7885, 0.1686, 0.7753], ["O", 0.9713, 0.4761, 0.4934], ["O", 0.0448, 0.8743, 0.5718], ["Zr", 0.3727, 0.9705, 0.5642], ["O", 0.1175, 0.1276, 0.461], ["O", 0.4536, 0.788, 0.6725], ["Zr", 0.2667, 0.2878, 0.5554], ["O", 0.7429, 0.408, 0.7942], ["O", 0.727, 0.0297, 0.9539], ["O", 0.4328, 0.3835, 0.5655], ["Zr", 0.1199, 0.3271, 0.6668], ["O", 0.8815, 0.1355, 0.8741], ["O", 0.226, 0.0957, 0.5591], ["O", 0.2896, 0.271, 0.4917], ["O", 0.1212, 0.2354, 0.8756], ["Zr", 0.9728, 0.9216, 0.8153], ["Zr", 0.3274, 0.9332, 0.6903], ["Hf", 0.271, 0.4919, 0.7591], ["O", 0.6337, 0.6208, 0.4626], ["O", 0.0385, 0.1661, 0.649], ["Hf", 0.602, 0.9308, 0.8146], ["O", 0.6872, 0.5087, 0.9572], ["O", 0.9557, 0.3115, 0.8179], ["O", 0.6894, 0.2287, 0.5808], ["Zr", 0.0834, 0.0475, 0.5991], ["O", 0.1245, 0.8093, 0.8031], ["O", 0.3988, 0.8806, 0.7517], ["Zr", 0.8336, 0.8534, 0.6831], ["O", 0.6324, 0.8478, 0.8801], ["O", 0.5475, 0.3318, 0.6443], ["O", 0.0033, 0.2265, 0.9471], ["O", 0.8575, 0.0336, 0.7093], ["O", 0.7131, 0.9717, 0.5492], ["O", 0.1157, 0.5809, 0.7632], ["Zr", 0.1499, 0.6343, 0.9132], ["Zr", 0.4322, 0.2508, 0.7912], ["O", 0.8477, 0.4223, 0.5742], ["O", 0.3776, 0.3818, 0.9899], ["Zr", 0.0411, 0.062, 0.7085], ["Zr", 0.3711, 0.5797, 0.5426], ["Zr", 0.6006, 0.7217, 0.6251], ["O", 0.5068, 0.5675, 0.6622], ["O", 0.5013, 0.7231, 0.9477], ["Zr", 0.8714, 0.8881, 0.539], ["O", 0.0206, 0.9269, 0.6567], ["O", 0.1741, 0.9326, 0.7332], ["Zr", 0.1109, 0.766, 0.6214], ["O", 0.2141, 0.4724, 0.5478], ["O", 0.224, 0.5306, 0.9567], ["O", 0.9552, 0.917, 0.8881], ["O", 0.3067, 0.7279, 0.5051], ["O", 0.5532, 0.1069, 0.7797], ["O", 0.266, 0.289, 0.6271], ["O", 0.7019, 0.519, 0.631], ["Zr", 0.1201, 0.2013, 0.8102], ["O", 0.2538, 0.1128, 0.6881], ["O", 0.5482, 0.2723, 0.9498], ["O", 0.8795, 0.8775, 0.9857], ["Zr", 0.5925, 0.5169, 0.8086], ["Zr", 0.6127, 0.4046, 0.9111], ["O", 0.2958, 0.7, 0.8815], ["Zr", 0.8597, 0.3289, 0.7498], ["Zr", 0.4806, 0.734, 0.8827], ["O", 0.1812, 0.0219, 0.9538], ["Zr", 0.3362, 0.616, 0.6679], ["O", 0.5207, 0.8764, 0.593], ["O", 0.7922, 0.9105, 0.8224], ["O", 0.5554, 0.5578, 0.8753], ["Zr", 0.8807, 0.5684, 0.639], ["O", 0.5682, 0.3154, 0.8429], ["O", 0.0195, 0.0697, 0.7775], ["Hf", 0.5408, 0.7397, 0.7351], ["O", 0.9481, 0.9744, 0.4897], ["O", 0.8735, 0.3833, 0.9851], ["O", 0.2092, 0.7554, 0.6827], ["O", 0.6194, 0.1253, 0.4653], ["Zr", 0.8635, 0.2439, 0.5523], ["O", 0.4239, 0.8955, 0.8414], ["O", 0.4445, 0.5031, 0.4903], ["O", 0.4939, 0.0616, 0.6856], ["Zr", 0.0892, 0.7465, 0.7373], ["O", 0.6479, 0.9035, 0.7479], ["O", 0.3594, 0.878, 0.9842], ["O", 0.2477, 0.4576, 0.6941]]}, "definitions": "The barrier for holes is the channel's valence edge less the insulator's, and that for electrons is the insulator's conduction edge less the channel's. By our own rule, the glass's valence edge passes over one filled level for every 20 anions, which in oxides usually puts it 0.2 to 0.7 eV under the highest, and with nitrogen can put it further. Its conduction edge passes over up to as many empty levels that are spread over fewer than ten atoms.", "run_times": ["r²SCAN and HSE06 on the channel's crystal in our DFT code (8 atoms): 26 s on 16 vCPUs (Intel Xeon).", "melt, quench and vibrations of the glass with PET-MAD, 6 runs (99 atoms): 2,124 to 2,845 s each on 4 vCPUs (AMD EPYC).", "r²SCAN relaxation of the glass in our DFT code, 6 runs (99 atoms): 138 to 307 s each on 16 vCPUs (AMD EPYC).", "levels of the glass in our DFT code, once with HSE06 and twice with dielectric-dependent PBE0, 6 runs (99 atoms): 221 to 571 s each on 16 vCPUs (AMD EPYC, Intel Xeon).", "melt and quench of the insulator on the channel with PET-MAD, 10 runs (215 atoms): 540 to 1,748 s each on 16 vCPUs (AMD EPYC, Intel Xeon).", "r²SCAN relaxation of the stack in our DFT code, 10 runs (215 atoms): 128 to 600 s each on 16 vCPUs (AMD EPYC, Intel Xeon)."]}